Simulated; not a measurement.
{"formula": "GdRu2Ge2", "space_group": "I4/mmm", "property": "magnetic moments under pressure", "method": {"name": "r²SCAN, from cells of slightly less and more volume with the shape and atoms relaxed, at 0 K", "program": "dft", "known_error": "In our tests of r²SCAN on three strongly magnetic metals, the net moment's fall with pressure was within 12% of the measured one in two of them, but three times too small in YFe₂, and in 29 crystals whose d ln m/d ln V was 1 or more, another meta-GGA found no magnetic order in half, and typically differed by a factor of two in the rest."}, "notes": ["The remaining notes are on the crystal's structure and ground state.", "r²SCAN can choose the wrong magnetic order in a metal."], "caution": "The crystal's structure or ground state is in some doubt; see the notes after the results.", "structure": {"cell": {"a": 4.251, "c": 9.854}, "sites": [["Gd", "2a", 0, 0, 0], ["Ru", "4d", 0, 0.5, 0.25], ["Ge", "4e", 0, 0, 0.3682]], "relaxed_in": "r²SCAN", "starting_structure": "a calculated one from the Open Quantum Materials Database"}, "values": {"log_moment_slope_with_log_volume": 0.02, "hydrostatic_bulk_modulus_GPa": 142}, "ground_state": {"method": "r²SCAN", "program": "dft", "energy_above_hull_meV_per_atom": 0, "magnetic_order": "ferromagnetic", "kind_of_order_is_decided_in_this_method": false}, "notes_on_the_results": {"notes": ["With 2% less and more volume (steps of 0.02 in ln V), and the shape and atoms relaxed, in the same magnetic order, the pressure changes by +2.99 and −2.70 GPa, which is a bulk modulus of 142 GPa. Each 1% of volume changes a by 0.30% and c by 0.40%.", "The integral of the spin density's size, which is 1.47 μB per atom, changes by −0.04% when squeezed and by +0.05% when stretched, so d ln m/d ln V is 0.02. The net moment changes by +0.008 and −0.009 μB per formula unit.", "The remaining notes are on the crystal's structure and ground state.", "The magnetic order is undecided, since the lowest states are too close to rank with confidence."]}, "run_times": {"this_property": ["r²SCAN relaxation in a fixed cell, 5 runs (5 atoms, 972 k-points, spin-polarised): from 10 s to 16 s (both of those: 3 steps) on 16 vCPUs (AMD EPYC), summing to 60 s."]}}